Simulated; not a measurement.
{"formula": "YPt2B2C", "space_group": "I4/mmm", "property": "phonon spectrum", "method": {"name": "harmonic phonons by finite displacements in r²SCAN", "program": "The DFT code for the forces and phonopy 4.13 for the interpolation, with our own scripts for the force constants and sums", "known_error": "In our tests on crystals that r²SCAN makes metals without moments, the entropy at 298 K was typically 2% from the measured one and at worst 13% too low (13 crystals), the highest optical frequency at Γ, without any longitudinal shift, typically 4% and at worst 14% (14), and the zone's boundary wasn't tested."}, "notes": ["The force constants are from frozen waves at 10 distinct wavevectors, on a superlattice that is at least 10 Å across.", "The electrons are smeared by 0.15 eV, which weakens any anomaly that comes from the Fermi surface.", "The sums over the modes are given whether or not the crystal survives to each temperature, and leave out anharmonicity, thermal expansion and the electrons' part.", "The k-points can move a metal's low modes far: in our tests a denser mesh raised one by half in one metal, and made a large imaginary one real in another.", "An instability that the Fermi surface causes between the calculated wavevectors could be missed, as could a weak one to a uniform strain.", "The Debye temperature is that of a Debye spectrum with the same mean frequency, and can lie far from the usual one, which rests on the sound waves.", "The dispersion's lines are in the reciprocal axes of the conventional cell, and run from Γ up to the wave that doubles the primitive cell. A point with * is interpolated, which is least sure for the lowest branches, and can make a real mode imaginary.", "Wavevectors q are in the reciprocal axes of the conventional cell.", "The values leave out spin–orbit coupling."], "structure": {"cell": {"a": 3.777, "c": 10.803}, "sites": [["Y", "2a", 0, 0, 0], ["Pt", "4d", 0, 0.5, 0.25], ["B", "4e", 0, 0, 0.3636], ["C", "2b", 0, 0, 0.5]], "relaxed_in": "r²SCAN", "starting_structure": "a calculated one from the Materials Cloud three-dimensional crystals database, as copied in the data set Massive Atomic Diversity"}, "values": {"has_imaginary_modes": false, "highest_frequency_cm-1": 1373, "optical_frequencies_at_gamma_cm-1": [57, 99, 99, 131, 211, 211, 301, 301, 380, 415, 415, 419, 419, 929, 1362], "frequencies_at_zone_boundary_cm-1": {"q = (1/2, 1/2, 0)": [44, 79, 81, 81, 100, 140, 150, 195, 220, 328, 342, 361, 381, 420, 442, 454, 885, 1348], "q = (0, 0, 1)": [47, 47, 65, 71, 95, 95, 118, 198, 198, 302, 302, 337, 337, 385, 447, 447, 908, 1373], "q = (1/2, 0, 1/2)": [50, 93, 94, 108, 149, 153, 155, 157, 170, 288, 317, 377, 386, 397, 429, 466, 867, 1357]}, "dispersion_cm-1": {"(ζ, 0, 0)": {"ζ = 0": [0, 0, 0, 57, 99, 99, 131, 211, 211, 301, 301, 380, 415, 415, 419, 419, 929, 1362], "ζ = 1/4*": [43, 53, 66, 107, 108, 125, 130, 196, 199, 312, 341, 361, 406, 421, 422, 425, 892, 1363], "ζ = 1/2": [58, 82, 93, 111, 149, 153, 156, 157, 171, 296, 320, 377, 382, 429, 431, 438, 864, 1359], "ζ = 3/4*": [72, 88, 95, 96, 96, 103, 129, 187, 200, 303, 312, 342, 348, 408, 439, 444, 894, 1362], "ζ = 1": [47, 47, 65, 71, 95, 95, 118, 198, 198, 302, 302, 337, 337, 385, 447, 447, 908, 1373]}, "(ζ, ζ, 0)": {"ζ = 0": [0, 0, 0, 57, 99, 99, 131, 211, 211, 301, 301, 380, 415, 415, 419, 419, 929, 1362], "ζ = 1/8*": [35, 36, 48, 87, 107, 114, 127, 199, 209, 305, 326, 376, 410, 417, 420, 422, 909, 1363], "ζ = 1/4": [35, 61, 68, 114, 125, 127, 163, 163, 205, 315, 360, 366, 398, 420, 425, 429, 880, 1360], "ζ = 3/8*": [39, 74, 89, 96, 113, 139, 143, 199, 205, 324, 360, 360, 387, 421, 438, 439, 878, 1353], "ζ = 1/2": [44, 79, 81, 81, 100, 140, 150, 195, 220, 328, 342, 361, 381, 420, 442, 454, 885, 1348]}, "(0, 0, ζ)": {"ζ = 0": [0, 0, 0, 57, 99, 99, 131, 211, 211, 301, 301, 380, 415, 415, 419, 419, 929, 1362], "ζ = 1/4*": [18, 18, 44, 63, 99, 99, 126, 209, 209, 300, 300, 387, 394, 394, 432, 432, 922, 1366], "ζ = 1/2": [34, 34, 71, 81, 97, 97, 112, 204, 204, 299, 299, 367, 367, 396, 439, 439, 911, 1371], "ζ = 3/4*": [44, 44, 68, 86, 96, 96, 109, 200, 200, 300, 300, 345, 345, 392, 445, 445, 907, 1373], "ζ = 1": [47, 47, 65, 71, 95, 95, 118, 198, 198, 302, 302, 337, 337, 385, 447, 447, 908, 1373]}}, "density_of_states": {"bin_width_cm-1": 100, "percent_of_modes": [19, 27, 4, 22, 16, 0, 0, 0, 5, 1, 0, 0, 0, 6]}, "mean_frequency_cm-1": 333, "mean_frequency_by_element_cm-1": {"Y": 118, "Pt": 129, "B": 518, "C": 585}, "debye_temperature_of_the_mean_frequency_K": 639, "widest_gap_cm-1": 419, "branch_groups": [{"branches": 9, "range_cm-1": [0, 222], "kinetic_energy_percent": {"Pt": 64, "Y": 33}}, {"branches": 7, "range_cm-1": [287, 466], "kinetic_energy_percent": {"B": 65, "C": 32}}, {"branches": 1, "range_cm-1": [864, 929], "kinetic_energy_percent": {"B": 100}}, {"branches": 1, "range_cm-1": [1348, 1373], "kinetic_energy_percent": {"C": 67, "B": 33}}], "zero_point_energy_meV_per_atom": 61.9, "vibrational_free_energy_meV_per_atom": {"50 K": 61, "100 K": 58, "200 K": 44, "298 K": 22, "600 K": -85, "1000 K": -281}, "vibrational_entropy_J_per_K_mol_atoms": {"50 K": 2.9, "100 K": 8.6, "200 K": 18.4, "298 K": 25.8, "600 K": 40.9, "1000 K": 53.0}, "isochoric_heat_capacity_J_per_K_mol_atoms": {"50 K": 5.6, "100 K": 11.0, "200 K": 17.1, "298 K": 19.9, "600 K": 23.0, "1000 K": 24.1}, "isochoric_specific_heat_at_298_K_J_per_g_K": 0.233, "mean_on_site_force_constant_N_per_m": {"Y": 78, "Pt": 247, "B": 221, "C": 367}, "rms_displacement_along_one_axis_at_298_K_Å": {"Y": 0.085, "Pt": 0.071, "B": 0.082, "C": 0.085}, "rms_displacement_along_one_axis_at_0_K_Å": {"Y": 0.041, "Pt": 0.03, "B": 0.062, "C": 0.06}, "rms_displacement_by_axis_at_298_K_Å": {"Y": {"c": 0.093, "perpendicular to c": 0.08}, "Pt": {"c": 0.092, "perpendicular to c": 0.057}, "B": {"c": 0.078, "perpendicular to c": 0.084}, "C": {"c": 0.073, "perpendicular to c": 0.091}}}, "ground_state": {"method": "r²SCAN", "program": "dft", "energy_above_hull_meV_per_atom": 62, "magnetic_order": "none"}, "notes_on_the_results": {"notes": ["The zone's boundary is listed only where a wave doubles the cell. The softest mode there has 96% of its kinetic energy on Pt, and moves the atoms mostly along c. C moves furthest."]}, "run_times": {"this_property": ["r²SCAN single point (6 atoms, 2,048 k-points): 17 s on 4 vCPUs (AMD EPYC).", "r²SCAN single point, 41 runs: from 22 s (6 atoms, 2,048 k-points) to 1.8 min (24 atoms, 512 k-points) on 16 vCPUs (AMD EPYC), summing to 42 min.", "phonopy, phonon spectrum and thermal properties from given force constants (6 atoms): 2 s on 4 vCPUs (AMD EPYC).", "phonopy, phonon density of states from given force constants (6 atoms): 2 s on 4 vCPUs (AMD EPYC).", "phonopy, phonon dispersion from given force constants (6 atoms): 2 s on 4 vCPUs (AMD EPYC).", "Together these used 11 vCPU-hours."]}}